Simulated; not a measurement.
{"series": "MoO2(CH3)Cl* → MoO2Cl* + CH3*, on the clean faces of conductors", "what_changes": "the face", "about": "These values are gathered from the members' own records, and the series may have further members that aren't given here. A pair of members is compared in the methods that have both. The methods disagree on it if two put it in opposite orders, each by more than any stated margin, and it's otherwise too close to tell if one is within that margin. Signs are counted likewise. A percentage is null where the mean size is within the margin. Agreement between methods doesn't show that they're right.", "quantities": [{"quantity": "the reaction's energy, in eV", "methods_and_checks": ["Plane-wave PAW DFT. rev-vdW-DF2 made the structures and vibrations, from starts that learned potentials proposed, and r²SCAN+rVV10, optB88-vdW and RPBE are single points on those structures. optB88-vdW is close kin to rev-vdW-DF2, so their agreement shows little, and RPBE has no dispersion, so it binds large fragments too weakly. A star marks what is adsorbed. Each fragment is alone in its cell on a clean face, where a film that grows is crowded and rough. Energies are electronic, with no zero-point energy unless they say so. Against 9 binding energies of H, O and small molecules on Ru, Rh and Ir, derived from measurements, the mean absolute error was 0.33 eV (29% of the mean size) in rev-vdW-DF2, 0.49 (43%) in r²SCAN+rVV10, 0.33 (29%) in optB88-vdW and 0.29 (25%) in RPBE. In rev-vdW-DF2, all of them were too strong. RPBE's error is mostly that of NH₃ and two alkanes, which it binds too weakly or not at all. In rev-vdW-DF2, 7 differences between them of over 0.2 eV (0.61 on average) were 25% off, and 100% had the right sign. So rev-vdW-DF2 missed our pass mark (0.2 eV and 25%, with differences under 50% off and 85% right in sign). Trends between faces are barely tested. No measured case had a halogen, a precursor or a large ligand, or was on Mo or a compound. In all 26 whole reactions that were checked against tabulated enthalpies (of metal halides, carbonyls and RuO₄), all four methods put the way from the gaseous precursor to the film too far uphill, by a mean 1.6 to 1.9 eV a molecule (47% to 57% of the mean size). Their spread doesn't show this error, and how it's shared among the steps is unknown."], "members": [{"member": "Mo(110)", "rev-vdW-DF2": -0.4, "r²SCAN+rVV10": -0.41, "optB88-vdW": -0.41, "RPBE": -0.45}, {"member": "Mo(111)", "rev-vdW-DF2": -0.33, "r²SCAN+rVV10": -0.38, "optB88-vdW": -0.36, "RPBE": -0.42}, {"member": "Mo(321)", "rev-vdW-DF2": -0.64, "r²SCAN+rVV10": -0.61, "optB88-vdW": -0.68, "RPBE": -0.79}], "agreement": {"margin": 0.05, "all methods but RPBE": {"on_each_member's_sign": {"agree": 3, "disagree": 0}, "on_each_pair's_order": {"agree": 2, "disagree": 0, "too_close_to_tell": 1}}, "all methods": {"on_each_member's_sign": {"agree": 3, "disagree": 0}, "on_each_pair's_order": {"agree": 2, "disagree": 0, "too_close_to_tell": 1}}, "r²SCAN+rVV10 against rev-vdW-DF2": {"on_each_member's_sign": {"agree": 3, "disagree": 0}, "on_each_pair's_order": {"agree": 2, "disagree": 0, "too_close_to_tell": 1}, "mean_difference": -0.01, "mean_absolute_difference_as_percent_of_the_mean_size": 6.6, "mean_absolute_difference_in_changes_between_members_as_percent_of_their_mean_size": 25.8}, "optB88-vdW against rev-vdW-DF2": {"on_each_member's_sign": {"agree": 3, "disagree": 0}, "on_each_pair's_order": {"agree": 2, "disagree": 0, "too_close_to_tell": 1}, "mean_difference": -0.0267, "mean_absolute_difference_as_percent_of_the_mean_size": 5.8, "mean_absolute_difference_in_changes_between_members_as_percent_of_their_mean_size": 9.7}, "RPBE against rev-vdW-DF2": {"on_each_member's_sign": {"agree": 3, "disagree": 0}, "on_each_pair's_order": {"agree": 2, "disagree": 0, "too_close_to_tell": 1}, "mean_difference": -0.0967, "mean_absolute_difference_as_percent_of_the_mean_size": 21.2, "mean_absolute_difference_in_changes_between_members_as_percent_of_their_mean_size": 32.3}}}, {"quantity": "the barrier, as the rise from the reactants to the highest of them, the top and the products, in eV", "methods_and_checks": ["Plane-wave PAW DFT. rev-vdW-DF2 made the structures and vibrations, from starts that learned potentials proposed, and r²SCAN+rVV10, optB88-vdW and RPBE are single points on those structures. optB88-vdW is close kin to rev-vdW-DF2, so their agreement shows little, and RPBE has no dispersion, so it binds large fragments too weakly. A star marks what is adsorbed. Each fragment is alone in its cell on a clean face, where a film that grows is crowded and rough. Energies are electronic, with no zero-point energy unless they say so. Against 15 barriers of small molecules on Ru, Rh, Ir and NiAl, derived from measurements (three are those of functionals that match molecular beams, one of them RPBE), the mean absolute error was 0.41 eV (46% of the mean size) in rev-vdW-DF2, 0.50 (55%) in r²SCAN+rVV10, 0.35 (39%) in optB88-vdW and 0.16 (18%) in RPBE. On average rev-vdW-DF2 put the 7 from the gas 0.56 eV (77%) too low, the 5 splittings on the surface 0.29 eV (31%) too low and the 3 recombinations 0.28 eV (22%) too high. In rev-vdW-DF2, 29 differences between them of over 0.2 eV (0.87 on average) were 58% off, and 86% had the right sign. So rev-vdW-DF2 missed our pass mark (0.2 eV and 25%, with differences under 50% off and 85% right in sign). RPBE met it. Trends between faces are barely tested. No measured case had a halogen, a precursor or a large ligand, or was on Mo or a silicide. In all 26 whole reactions that were checked against tabulated enthalpies (of metal halides, carbonyls and RuO₄), all four methods put the way from the gaseous precursor to the film too far uphill, by a mean 1.6 to 1.9 eV a molecule (47% to 57% of the mean size). Their spread doesn't show this error, and how it's shared among the steps is unknown."], "members": [{"member": "Mo(110)", "rev-vdW-DF2": 0.33, "r²SCAN+rVV10": 0.37, "optB88-vdW": 0.35, "RPBE": 0.42}, {"member": "Mo(111)", "rev-vdW-DF2": 0.04, "r²SCAN+rVV10": 0.04, "optB88-vdW": 0.02, "RPBE": 0.02}, {"member": "Mo(321)", "rev-vdW-DF2": 0.24, "r²SCAN+rVV10": 0.27, "optB88-vdW": 0.26, "RPBE": 0.26}], "agreement": {"margin": 0.05, "all methods but RPBE": {"on_each_member's_sign": {"agree": 2, "disagree": 0, "too_close_to_tell": 1}, "on_each_pair's_order": {"agree": 3, "disagree": 0}}, "all methods": {"on_each_member's_sign": {"agree": 2, "disagree": 0, "too_close_to_tell": 1}, "on_each_pair's_order": {"agree": 3, "disagree": 0}}, "r²SCAN+rVV10 against rev-vdW-DF2": {"on_each_member's_sign": {"agree": 2, "disagree": 0, "too_close_to_tell": 1}, "on_each_pair's_order": {"agree": 3, "disagree": 0}, "mean_difference": 0.0233, "mean_absolute_difference_as_percent_of_the_mean_size": 11.5, "mean_absolute_difference_in_changes_between_members_as_percent_of_their_mean_size": 13.8}, "optB88-vdW against rev-vdW-DF2": {"on_each_member's_sign": {"agree": 2, "disagree": 0, "too_close_to_tell": 1}, "on_each_pair's_order": {"agree": 3, "disagree": 0}, "mean_difference": 0.00667, "mean_absolute_difference_as_percent_of_the_mean_size": 9.8, "mean_absolute_difference_in_changes_between_members_as_percent_of_their_mean_size": 13.8}, "RPBE against rev-vdW-DF2": {"on_each_member's_sign": {"agree": 2, "disagree": 0, "too_close_to_tell": 1}, "on_each_pair's_order": {"agree": 3, "disagree": 0}, "mean_difference": 0.03, "mean_absolute_difference_as_percent_of_the_mean_size": 21.3, "mean_absolute_difference_in_changes_between_members_as_percent_of_their_mean_size": 37.9}}}]}